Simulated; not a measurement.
{"formula": "BaMn3Fe3O11", "space_group": "Cmcm", "property": "magnetic ordering temperature, exchange couplings and magnons", "method": {"name": "r²SCAN linear response, with a classical Monte Carlo", "program": "The DFT code and UppASD 6.0.2"}, "notes": ["The spins are turned slightly, with all the electrons free to relax, and the energy is mapped on E = −Σ J e·e over pairs of unit vectors, so a positive J favours parallel spins.", "The response leaves out the U with which the crystal was relaxed.", "The Curie–Weiss temperature is much rougher than an ordering temperature, and can have the wrong sign where couplings compete.", "A coupling's neighbours are the number of such pairs that an atom of its first site has, on average.", "An element's sites are numbered as they come in the structure.", "The remaining notes are on the crystal's structure and ground state.", "In our tests on oxides, the gap in r²SCAN with a U missed measured ones by 0.5 eV on average, and was about as often too wide as too narrow.", "r²SCAN+U can choose the wrong magnetic order, or give one to a crystal that really has none."], "caution": "Some of these results are doubtful; see the notes after them.", "values": {"curie_temperature_K": 472, "mean_field_temperature_K": 816, "curie_weiss_temperature_K": -804, "model_keeps_the_order": true, "magnon_bandwidth_meV": 109, "spin_wave_stiffness_meV_Å2": 616, "exchange_stiffness_pJ_per_m": 6.4, "mean_spins_with_what_they_induce_μB": {"Mn1": 3.82, "Mn2": 2.93, "Fe1": 4.61, "Fe2": 4.64}, "chief_couplings": [{"pair": "Fe2–Fe2", "distance_Å": 2.8, "neighbours": 1, "spins": "parallel", "J_meV": -5.3}, {"pair": "Mn2–Mn2", "distance_Å": 2.87, "neighbours": 2, "spins": "parallel", "J_meV": 3.7}, {"pair": "Mn1–Mn2", "distance_Å": 2.93, "neighbours": 4, "spins": "parallel", "J_meV": 9.5}, {"pair": "Mn1–Fe2", "distance_Å": 3.45, "neighbours": 4, "spins": "opposed", "J_meV": -20.6}, {"pair": "Mn2–Fe2", "distance_Å": 3.49, "neighbours": 2, "spins": "opposed", "J_meV": -10.6}, {"pair": "Mn2–Fe2", "distance_Å": 3.51, "neighbours": 2, "spins": "opposed", "J_meV": -10.9}, {"pair": "Fe1–Fe2", "distance_Å": 3.62, "neighbours": 2, "spins": "opposed", "J_meV": -51.9}, {"pair": "Fe1–Fe2", "distance_Å": 3.66, "neighbours": 4, "spins": "opposed", "J_meV": -51.9}, {"pair": "Mn1–Fe1", "distance_Å": 3.74, "neighbours": 2, "spins": "parallel", "J_meV": -11.8}]}, "structure": {"cell": {"a": 5.744, "b": 10.237, "c": 13.212}, "sites": [["Ba", "4c", 0, 0.1639, 0.25], ["Mn", "4a", 0, 0, 0], ["Mn", "8d", 0.25, 0.25, 0], ["Fe", "4c", 0, 0.8278, 0.25], ["Fe", "8f", 0, 0.4986, 0.6442], ["O", "4c", 0, 0.646, 0.25], ["O", "8f", 0, 0.1847, 0.5833], ["O", "8f", 0, 0.3209, 0.0779], ["O", "8g", 0.2297, 0.4254, 0.25], ["O", "16h", 0.237, 0.0911, 0.0741]], "relaxed_in": "r²SCAN+U (U = 1.7 eV on Mn and 2.5 eV on Fe)", "starting_structure": "a calculated one from the Materials Project"}, "ground_state": {"method": "r²SCAN+U", "program": "dft", "energy_above_hull_meV_per_atom": 0, "magnetic_order": "ferrimagnetic"}, "notes_on_the_results": {"notes": ["In this calculation it is an insulator, with a gap of 0.36 eV. That is judged on a k-mesh, between whose points so narrow a gap may close. The moment on O2 (0.18 μB) counts as induced, and not as a spin. Induced moments are by Hirshfeld's partitioning.", "All of one atom's couplings add up to: Mn1 +105, Mn2 +57.0, Fe1 +255, Fe2 +227 meV. In such a sum each counts as positive where it favours this order. The model fades them out between 7 and 14 Å, and each sum is of the faded ones, though the chief couplings are given whole. In the model, parallel spins lie 161 meV per spin above this order, with the structure held.", "In the model this order is stable against every small turn, so no spiral, canting or other order lies lower.", "Near its ordering temperature its more weakly coupled spins have lost most of their order, which loosens the ties among the rest. So that temperature is from a second Monte Carlo, on a larger sample that is shaped for the stiffness left there. It is only an estimate, and may be the temperature at which the order spreads across one of that sample's layers. In a ferrimagnet the Curie–Weiss temperature describes only the susceptibility far above the transition, and says little about the transition itself.", "The magnons are from linear spin-wave theory without anisotropy. Their stiffness is the geometric mean of three principal values that run from 260 to 940 meV Å².", "The response is on a k-mesh of 108 points, with a smearing of 0.05 eV.", "With the same couplings, quantum spins that all had one S would have mean-field and Curie–Weiss temperatures (S + 1)/S times as large as these classical ones. But the model's moments differ in size, and if the real spins do too, no such factor holds.", "For Cr, Mn, Fe and Ni, r²SCAN's couplings are usually too strong (judging by Alaei et al., arXiv:2504.15764). Classical spins order too low, which partly hides that in the temperature.", "The remaining notes are on the crystal's structure and ground state.", "The crystal's relaxation began in space group Cmc2_1 with 36 atoms in the primitive cell, and ended within 0.03 Å of the higher symmetry of space group Cmcm."]}, "run_times": {"this_property": ["r²SCAN single point (36 atoms, 48 k-points, spin-polarised, light settings): 42 s on 16 vCPUs (AMD EPYC).", "r²SCAN single point with exchange couplings (36 atoms, 108 k-points, spin-polarised): 8.9 min on 16 vCPUs (Intel Xeon).", "UppASD, classical Heisenberg Monte Carlo temperature scan with the model's ground state and spin waves (12 spins and 2,122 couplings per cell, supercells of some thousands of spins): 7.3 min on 2 vCPUs (AMD EPYC).", "UppASD, classical Heisenberg Monte Carlo temperature scan on a larger sample (a supercell of some tens of thousands of spins): 18 min on 4 vCPUs (AMD EPYC).", "Together these used 4.0 vCPU-hours."]}}